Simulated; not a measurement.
{"formula": "RbLiB2Br8", "space_group": "R-3", "property": "Bader charges", "method": {"name": "r²SCAN+rVV10, with Bader's analysis of the density", "program": "our DFT code", "known_error": "In our tests on over 100 crystals, our DFT code's and VASP's mean charges of an element differed by 0.01 e in the median, and by about 0.3 e at most, in perchlorates, where our DFT code's match a calculation with all the electrons."}, "notes": ["A Bader charge is not an oxidation state: in a salt it's usually smaller, and in an alloy it also counts how the atoms share the space.", "Our own script averages the atoms' charges, and gives any maximum of the density on a bond between two like atoms of a non-metal or metalloid to those atoms.", "The remaining notes are on the crystal's structure and ground state.", "The gap of a halide in r²SCAN+rVV10 is typically 25 to 35% too narrow, by our tests."], "values": {"mean_charges_e": {"Rb": 0.87, "Li": 0.92, "B": 1.51, "Br": -0.6}, "mean_basin_volumes_Å3": {"Rb": 28.0, "Li": 4.1, "B": 4.5, "Br": 34.6}}, "structure": {"cell": {"a": 6.324, "c": 27.557}, "sites": [["Rb", "3a", 0, 0, 0], ["Li", "3b", 0, 0, 0.5], ["B", "6c", 0, 0, 0.2499], ["Br", "6c", 0, 0, 0.323], ["Br", "18f", 0.0057, 0.3073, 0.7736]], "relaxed_in": "r²SCAN+rVV10", "starting_structure": "a calculated one from the Alexandria database"}, "ground_state": {"method": "r²SCAN+rVV10", "program": "our DFT code", "energy_above_hull_meV_per_atom": 10, "magnetic_order": "none"}, "run_times": {"this_property": ["Our DFT code, r²SCAN+rVV10 single point with Bader charges (12 atoms, 196 k-points): 10 s on 16 vCPUs (Intel Xeon)."]}}